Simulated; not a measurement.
{"formula": "WSeS", "space_group": "P-3m1", "property": "phonon spectrum", "method": {"name": "harmonic phonons by finite displacements in r²SCAN+rVV10", "program": "The DFT code for the forces and phonopy 4.13 for the interpolation, with our own scripts for the force constants and sums", "known_error": "In our tests of r²SCAN on insulators without moments, the highest optical frequency at Γ, without any longitudinal shift, was typically 1.3% from the measured one (91 crystals) and the entropy at 298 K 1.2% (62), with nine in ten within about 6 and 4%, but one soft polar mode was 30% too low."}, "notes": ["The force constants are from frozen waves at 8 distinct wavevectors, on a superlattice that is at least 12 Å across.", "The LO–TO splitting is from Born charges and ε∞ found by perturbation theory with r²SCAN.", "The sums over the modes are given whether or not the crystal survives to each temperature, and leave out anharmonicity and thermal expansion.", "An instability between the calculated wavevectors could be missed, as could a weak one to a uniform strain.", "The Debye temperature is that of a Debye spectrum with the same mean frequency, and can lie far from the usual one, which rests on the sound waves.", "The dispersion's lines are in the reciprocal axes of the conventional cell, and run from Γ up to the wave that doubles the primitive cell. A point with * is interpolated, which is least sure for the lowest branches, and can make a real mode imaginary. At ζ = 0 the longitudinal modes have their shift for that direction.", "The values leave out spin–orbit coupling.", "The remaining notes are on the crystal's structure and ground state.", "With spin–orbit coupling a gap in r²SCAN+rVV10 is usually too narrow, so it needn't be nearer the real one than the gap without."], "caution": "Some of these results are doubtful; see the notes after them.", "structure": {"cell": {"a": 3.232, "c": 25.659}, "sites": [["W", "2d", "1/3", "2/3", 0.1207], ["W", "2d", "1/3", "2/3", 0.6293], ["Se", "2d", "1/3", "2/3", 0.3048], ["Se", "2d", "1/3", "2/3", 0.4365], ["S", "2d", "1/3", "2/3", 0.8191], ["S", "2d", "1/3", "2/3", 0.9393]], "relaxed_in": "r²SCAN+rVV10", "starting_structure": "a calculated one from the Alexandria database"}, "values": {"has_imaginary_modes": null, "highest_frequency_cm-1": 431, "optical_frequencies_at_gamma_cm-1": [16, 16, 17, 17, 24, 24, 28, 29, 41, 177, 177, 178, 178, 252, 252, 252, 252, 254, 255, 290, 290, 291, 291, 314, 315, 346, 346, 346, 346, 419, 421, 428, 431], "frequencies_at_zone_boundary_cm-1": {"A": [8, 8, 9, 9, 14, 16, 21, 21, 22, 22, 35, 40, 177, 177, 178, 178, 252, 252, 252, 252, 254, 255, 290, 290, 291, 291, 315, 315, 346, 346, 346, 346, 419, 421, 429, 431], "M": [104, 106, 127, 128, 131, 131, 133, 134, 139, 142, 170, 171, 198, 199, 220, 223, 241, 241, 248, 248, 268, 268, 271, 272, 313, 315, 330, 331, 336, 339, 360, 361, 363, 364, 404, 404], "L": [104, 106, 127, 128, 131, 131, 133, 134, 139, 142, 170, 171, 198, 199, 220, 223, 241, 241, 248, 248, 268, 268, 271, 272, 313, 315, 330, 331, 336, 339, 360, 361, 363, 364, 404, 404]}, "dispersion_cm-1": {"(ζ, 0, 0)": {"ζ = 0": [0, 0, 0, 16, 16, 17, 17, 24, 24, 28, 29, 41, 177, 177, 178, 178, 252, 252, 252, 253, 254, 255, 290, 290, 291, 291, 314, 315, 346, 346, 346, 346, 419, 421, 428, 431], "ζ = 1/4": [70, 71, 81, 81, 81, 83, 92, 94, 120, 121, 136, 137, 189, 190, 215, 216, 229, 230, 251, 251, 271, 272, 287, 288, 303, 304, 327, 328, 339, 340, 348, 349, 385, 387, 409, 412], "ζ = 1/2": [104, 106, 127, 128, 131, 131, 133, 134, 139, 142, 170, 171, 198, 199, 220, 223, 241, 241, 248, 248, 268, 268, 271, 272, 313, 315, 330, 331, 336, 339, 360, 361, 363, 364, 404, 404]}, "(ζ, ζ, 0)": {"ζ = 0": [0, 0, 0, 16, 16, 17, 17, 24, 24, 28, 29, 41, 177, 177, 178, 178, 252, 252, 252, 253, 254, 255, 290, 290, 291, 291, 314, 315, 346, 346, 346, 346, 419, 421, 428, 431], "ζ = 1/3*": [107, 107, 136, 136, 141, 141, 148, 148, 152, 152, 177, 178, 213, 213, 224, 224, 226, 227, 259, 259, 262, 262, 262, 263, 327, 327, 342, 342, 345, 345, 347, 349, 349, 350, 393, 393], "ζ = 1/2": [104, 106, 127, 128, 131, 131, 133, 134, 139, 142, 170, 171, 198, 199, 220, 223, 241, 241, 248, 248, 268, 268, 271, 272, 313, 315, 330, 331, 336, 339, 360, 361, 363, 364, 404, 404]}, "(0, 0, ζ)": {"ζ = 0": [0, 0, 0, 16, 16, 17, 17, 24, 24, 28, 29, 41, 177, 177, 178, 178, 252, 252, 252, 252, 254, 255, 290, 290, 291, 291, 315, 315, 346, 346, 346, 346, 419, 421, 429, 431], "ζ = 1/4*": [4, 4, 8, 13, 13, 19, 19, 22, 23, 23, 33, 40, 177, 177, 178, 178, 252, 252, 252, 252, 254, 255, 290, 290, 291, 291, 315, 315, 346, 346, 346, 346, 419, 421, 429, 431], "ζ = 1/2": [8, 8, 9, 9, 14, 16, 21, 21, 22, 22, 35, 40, 177, 177, 178, 178, 252, 252, 252, 252, 254, 255, 290, 290, 291, 291, 315, 315, 346, 346, 346, 346, 419, 421, 429, 431]}}, "density_of_states": {"bin_width_cm-1": 25, "percent_of_modes": [0, 2, 3, 4, 9, 12, 4, 4, 7, 7, 14, 3, 5, 13, 7, 2, 5, 0]}, "mean_frequency_cm-1": 236, "mean_frequency_by_element_cm-1": {"W": 172, "Se": 207, "S": 329}, "debye_temperature_of_the_mean_frequency_K": 452, "widest_gap_cm-1": 0, "zero_point_energy_meV_per_atom": 43.9, "vibrational_free_energy_meV_per_atom": {"50 K": 44, "100 K": 41, "200 K": 28, "298 K": 5, "600 K": -105, "1000 K": -310}, "vibrational_entropy_J_per_K_mol_atoms": {"50 K": 2.0, "100 K": 7.2, "200 K": 18.0, "298 K": 26.3, "600 K": 42.7, "1000 K": 55.2}, "isochoric_heat_capacity_J_per_K_mol_atoms": {"50 K": 4.2, "100 K": 11.4, "200 K": 19.3, "298 K": 22.1, "600 K": 24.2, "1000 K": 24.7}, "isochoric_specific_heat_at_298_K_J_per_g_K": 0.225, "mean_on_site_force_constant_N_per_m": {"W": 407, "Se": 216, "S": 216}, "rms_displacement_along_one_axis_at_298_K_Å": null, "rms_displacement_along_one_axis_at_0_K_Å": null, "rms_displacement_by_axis_at_298_K_Å": null}, "measured": ["Measured on WSSe (P3m1): highest zone-centre phonon 422 cm⁻¹ (film, 1 layer, 10 K, Raman).", "Measured on WSSe (Janus 2H-type monolayer, P3m1): highest zone-centre phonon 423 cm⁻¹ (monolayer, 10 K, Raman)."], "ground_state": {"method": "r²SCAN+rVV10", "program": "dft", "energy_above_hull_meV_per_atom": 13, "magnetic_order": "none"}, "notes_on_the_results": {"notes": ["The optical frequencies at Γ are without the shift of the longitudinal modes, which takes none above the highest.", "The zone's boundary is listed only where a wave doubles the cell. The softest mode there has 56% of its kinetic energy on W and 41% on Se, and moves the atoms mostly perpendicular to c.", "The spectrum has no gap wider than 6 cm⁻¹.", "A mode at Γ or on the zone's boundary is too soft, beside the calculation's noise, to be sure of its frequency or that it's real, so the displacements are unsettled and may be far off, and the sums at 50 to 200 K are less sure than the rest.", "The remaining notes are on the crystal's structure and ground state.", "At its size, the gap in r²SCAN+rVV10 is typically 20 to 40% too narrow, by our tests, and can be under half the real one."]}, "run_times": {"this_property": ["r²SCAN+rVV10 single point, 85 runs: from 11 s (12 atoms, 384 k-points) to 5.0 min (48 atoms, 96 k-points) on 16 vCPUs, summing to 3.3 h.", "r²SCAN DFPT permittivity and Born charges with their ground state (12 atoms, 144 k-points, further k-points of its own for the field's response): 28 s on 16 vCPUs (AMD EPYC).", "phonopy, phonon spectrum and thermal properties from given force constants (12 atoms): 6 s on 4 vCPUs (Intel Xeon).", "phonopy, phonon density of states from given force constants (12 atoms): 3 s on 4 vCPUs (Intel Xeon).", "phonopy, phonon dispersion from given force constants (12 atoms): 2 s on 4 vCPUs (Intel Xeon).", "Together these used 52 vCPU-hours."]}}